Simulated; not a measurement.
{"formula": "CaSiF6·2H2O", "space_group": "P2_1/c", "property": "relaxed structure and formation energy", "method": {"name": "r²SCAN", "program": "dft", "known_error": "On oxides and halides in our tests, it missed measured formation enthalpies by 0.07 eV per atom and volumes by 1% on average. Its competing phases and elements may have used any of our builds. Put on one zero, their energies agreed within 0.13 meV per atom in nine of ten, but about one magnetic run in fifty ended in another state."}, "notes": ["A learned potential took the relaxation's first steps, and DFT finished it. No distortion of lower symmetry was looked for, except any that an order of spins or orbitals brings, so the crystal may be unstable against one.", "The hull is built from a list of measured and predicted phases of these elements, in the same method. Most of those were relaxed by a learned potential and then loosely by DFT, which in a few left the potential's cell as it was.", "The formation energy leaves out zero-point energy, which matters with so much hydrogen.", "A label such as H1 counts that element's sites, in the structure's order.", "Our list of phases has no other structure of this formula, so none was compared.", "The gap in r²SCAN is typically 20 to 30% too narrow, by our tests."], "values": {"formation_energy_eV_per_atom": -2.615, "energy_above_hull_meV_per_atom": 0, "cohesive_energy_eV_per_atom": 4.55, "band_gap_eV": 7.6, "gap_is_direct": false, "least_direct_gap_eV": 7.63, "density_g_per_cm3": 2.7, "volume_Å3_per_atom": 9.58, "magnetic_order": "none", "dimensions_of_bonding": 3, "is_polar": false, "nearest_neighbours_Å": {"H–O": 0.97, "Si–F": 1.68, "Ca–F": 2.31}, "neighbours": {"Ca": "5 F at 2.31 to 2.41 Å and 3 O (1 at 2.44, 1 at 2.48 and 1 at 2.49 Å)", "H1": "1 O at 0.97 Å, facing 1 F at 1.84 Å (O–H···F 150°)", "H2": "1 O at 0.98 Å, facing 1 O at 1.86 Å (O–H···O 162°)", "H3": "1 O at 0.98 Å, facing 1 F at 1.71 Å (O–H···F 168°)", "H4": "1 O at 0.97 Å, facing 1 F at 2.45 Å (O–H···F 136°)", "Si": "6 F at 1.68 to 1.71 Å [SiF₆ octahedron]", "O1": "2 H at 0.97 and 0.98 Å (106° apart) and 2 Ca at 2.48 and 2.49 Å (Ca–O–Ca 109°)", "O2": "2 H at 0.97 and 0.98 Å (106° apart) and 1 Ca at 2.44 Å", "F1, F2, F4, F5 and F6": "1 Si at 1.68 to 1.71 Å and 1 Ca at 2.31 to 2.41 Å", "F3": "1 Si at 1.70 Å"}, "shortest_distances_of_other_pairs_Å": {"Ca–Si": 3.87}, "lowest_mixture_of_other_formulas": [{"formula": "(H3O)2SiF6·4H2O", "space_group": "P2_1/c", "share_of_atoms": 0.551, "formation_energy_eV_per_atom": -1.618, "structure_is_from": "the Materials Project"}, {"formula": "CaSiF6", "space_group": "R-3", "share_of_atoms": 0.327, "formation_energy_eV_per_atom": -3.77, "structure_is_by_analogy": true}, {"formula": "CaF2", "space_group": "Fm-3m", "share_of_atoms": 0.092, "formation_energy_eV_per_atom": -4.245, "structure_is_from": "the Materials Project"}, {"formula": "SiO2", "space_group": "P3_221", "share_of_atoms": 0.031, "formation_energy_eV_per_atom": -3.021, "structure_is_from": "the Materials Project"}], "energy_above_that_mixture_meV_per_atom": -10}, "measured": ["Measured: formation enthalpy -3393 kJ/mol for CaSiF6(H2O)2 (monoclinic, 298.15 K).", "Measured: formation enthalpy -3393 kJ/mol for CaSiF6(H2O)2, or -2.512 eV/atom (monoclinic, 298.15 K)."], "structure": {"cell": {"a": 5.68, "b": 9.107, "c": 11.133, "beta": 111.25}, "sites": [["Ca", "4e", 0.2065, 0.1864, 0.0467], ["H", "4e", 0.2322, 0.5978, 0.6762], ["H", "4e", 0.3347, 0.6469, 0.5707], ["H", "4e", 0.3413, 0.6406, 0.9511], ["H", "4e", 0.4721, 0.13, 0.4072], ["Si", "4e", 0.1357, 0.5379, 0.2345], ["O", "4e", 0.2126, 0.5816, 0.5868], ["O", "4e", 0.4754, 0.6931, 0.018], ["F", "4e", 0.0073, 0.6563, 0.3121], ["F", "4e", 0.0274, 0.6408, 0.1001], ["F", "4e", 0.1433, 0.5549, 0.8156], ["F", "4e", 0.2458, 0.0647, 0.8701], ["F", "4e", 0.2629, 0.0835, 0.6604], ["F", "4e", 0.4082, 0.6379, 0.2843]], "relaxed_in": "r²SCAN", "before_relaxation": {"source": "a calculated one from the Materials Project", "space_group": "P2_1/c", "cell": {"a": 5.815, "b": 9.321, "c": 11.259, "beta": 111.29}, "sites": [["Ca", "4e", 0.2056, 0.1848, 0.0462], ["H", "4e", 0.2171, 0.5922, 0.6758], ["H", "4e", 0.3258, 0.6481, 0.5741], ["H", "4e", 0.3426, 0.6483, 0.9517], ["H", "4e", 0.4684, 0.1398, 0.4072], ["Si", "4e", 0.1364, 0.5364, 0.2342], ["O", "4e", 0.2045, 0.5811, 0.5866], ["O", "4e", 0.4732, 0.7023, 0.018], ["F", "4e", 0.0103, 0.6526, 0.3135], ["F", "4e", 0.0321, 0.6414, 0.1019], ["F", "4e", 0.1424, 0.5544, 0.8177], ["F", "4e", 0.2423, 0.0676, 0.8689], ["F", "4e", 0.2593, 0.0841, 0.6589], ["F", "4e", 0.4094, 0.6322, 0.2867]]}}, "notes_on_the_results": {"notes": ["Through its 3 O and 5 F, Ca shares an edge with 1 Ca, and corners with 5 Si. Through its 6 F, Si shares corners with 5 Ca.", "The formation energy is relative to fcc Ca, H₂ molecules, diamond Si, O₂ molecules and F₂ molecules.", "The relaxed crystal is itself among the listed phases, one from the Materials Project, and the Materials Project or the COD lists a sample in its space group.", "No moments survive from a start with parallel spins.", "The band gap is indirect, from a point near k = (0.26, 0.02, −0.38) to Γ. The least direct gap lies at Γ. Here k is in the reciprocal axes of the conventional cell."]}, "run_times": {"relaxation_and_ground_state": ["The learned potential PET-MAD, first guess at the structure, which DFT may not use (56 atoms): 26 s on 4 vCPUs (AMD EPYC).", "r²SCAN single point (56 atoms, 16 k-points, spin-polarised): 37 s on 4 vCPUs (Intel Xeon 6975P-C).", "r²SCAN single point (56 atoms, 72 k-points): 22 s on 16 vCPUs (Intel Xeon).", "r²SCAN relaxation (56 atoms, 16 k-points, 5 steps): 4 s on one H100 GPU.", "r²SCAN single point with band energies, 2 runs (56 atoms, 16 k-points): 26 s (bands at 75 k-points) and 29 s (bands at 20 k-points) on 16 vCPUs.", "Together these used 25 vCPU-minutes and 4 s of an H100."]}}